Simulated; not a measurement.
{"formula": "KBaAu2H6", "space_group": "C2/c", "property": "band gap", "method": {"name": "HSE06, without phonons or spin–orbit coupling, but for the values that name the coupling", "program": "dft", "known_error": "In our tests HSE06 closed several narrow gaps, of up to 0.3 eV, and an optical one of 0.75 eV. A zero can also be false where the real crystal has a lower symmetry."}, "structure": {"cell": {"a": 8.691, "b": 11.548, "c": 6.405, "beta": 105.42}, "sites": [["K", "4e", 0, 0.0944, 0.25], ["Ba", "4e", 0, 0.6337, 0.25], ["Au", "8f", 0.1824, 0.3548, 0.3168], ["H", "8f", 0.0435, 0.1307, 0.7392], ["H", "8f", 0.1887, 0.2505, 0.144], ["H", "8f", 0.1978, 0.4613, 0.4951]], "relaxed_in": "r²SCAN", "starting_structure": "a calculated one from the Alexandria database"}, "values": {"band_gap_eV": 0.0, "band_gap_with_spin_orbit_eV": 0.0}, "ground_state": {"method": "r²SCAN", "program": "dft", "energy_above_hull_meV_per_atom": 46, "band_gap_eV": 0.0, "band_gap_with_spin_orbit_eV": 0.0, "magnetic_order": "none"}, "notes_on_the_results": {"notes": ["When HSE06 is made self-consistent with spin–orbit coupling, there is still no gap."]}, "run_times": {"this_property": ["HSE06 single point with band energies (20 atoms, 54 k-points, bands at 9 k-points): 49 s on 16 vCPUs (Intel Xeon).", "r²SCAN+SOC single point with band energies (20 atoms, 80 k-points, with a search for the band edges over many further k-points): 28 s on 16 vCPUs (Intel Xeon).", "HSE06+SOC single point with band energies (20 atoms, 54 k-points, bands at 2 k-points): 6.6 min on 32 vCPUs (Intel Xeon).", "Together these used 3.9 vCPU-hours."]}}